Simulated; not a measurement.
{"material": "amorphous Mo₅₄B₄₀P₆", "nominal_atomic_percent": {"B": 40.0, "Mo": 54.0, "P": 6.0}, "how_its_cells_were_made": "The learned potential PET-MAD-S 1.6 cooled 6 melts of about 100 atoms (starting temperature 3500 to 3900 K) at 95 to 110 K/ps, with its pressure corrected to DFT's, to 45% of their starting temperature, and then to 300 K in a few ps. VASP, in r²SCAN at one k-point, without spin, then relaxed each glass's atoms and volume at 0 K. So fast a quench leaves more disorder than a real glass has, and the composition may really crystallise or unmix.", "cell": "Number 6 of 6. One cell's values scatter about the glass's.", "atoms_in_the_cell": {"B": 40, "Mo": 54, "P": 6}, "structure": {"method": "A learned potential's quench, relaxed in r²SCAN by VASP.", "cubic_cell_side_angstrom": 10.563, "positions_angstrom": {"B": [[8.26, 3.64, 3.88], [2.04, 10.29, 6.25], [3.22, 8.11, 8.7], [2.74, 0.34, 9.96], [6.45, 8.51, 10.32], [9.29, 6.95, 1.8], [1.18, 7.51, 1.43], [6.42, 9.56, 2.78], [0.3, 2.04, 0.75], [8.17, 1.09, 7.44], [9.21, 1.15, 8.91], [0.22, 8.16, 6.91], [5.09, 5.82, 1.31], [0.98, 10.18, 4.92], [10.29, 0.63, 4.35], [8.02, 9.02, 0.39], [3.03, 3.42, 1.24], [8.09, 10.13, 6.55], [6.28, 9.03, 7.39], [6.62, 7.9, 3.1], [7.82, 3.74, 5.63], [0.72, 3.7, 6.98], [6.67, 5.11, 5.28], [9.92, 6.85, 5.62], [7.36, 0.3, 3.25], [0.88, 10.38, 0.09], [4.91, 0.11, 4.99], [1.76, 7.52, 7.72], [8.07, 7.76, 9.73], [0.12, 6.23, 0.98], [3.84, 4.8, 3.99], [7.06, 4.55, 2.8], [4.96, 7.91, 8.09], [4.07, 10.48, 0.8], [0.47, 4.03, 8.83], [6.05, 2.22, 0.89], [1.39, 0.97, 3.63], [0.14, 7.67, 8.59], [6.32, 0.98, 4.63], [9.09, 0.49, 3.0]], "Mo": [[9.27, 0.49, 0.59], [8.24, 5.57, 6.77], [6.01, 7.05, 6.25], [8.52, 8.9, 2.55], [0.55, 9.69, 2.46], [9.24, 3.08, 10.31], [4.09, 9.27, 6.49], [9.19, 4.8, 2.07], [2.87, 5.83, 1.97], [2.55, 8.89, 0.46], [1.1, 4.05, 0.48], [3.01, 10.18, 4.01], [0.89, 1.71, 9.2], [4.01, 4.74, 10.13], [7.63, 2.31, 2.27], [10.25, 0.18, 6.97], [6.46, 0.03, 0.82], [1.15, 1.92, 5.72], [6.04, 0.77, 6.88], [2.17, 1.21, 1.44], [7.76, 9.93, 8.9], [3.6, 6.24, 7.51], [10.13, 8.4, 0.04], [8.37, 1.6, 5.1], [5.83, 3.13, 4.69], [4.2, 2.0, 10.49], [6.76, 4.34, 0.43], [3.09, 1.05, 7.69], [10.02, 4.3, 5.06], [4.52, 7.2, 10.24], [1.7, 6.45, 9.8], [9.38, 5.81, 9.6], [7.16, 6.83, 1.17], [4.79, 8.49, 1.94], [0.3, 6.86, 3.38], [2.08, 4.79, 5.37], [6.75, 9.27, 5.01], [8.17, 6.46, 4.02], [1.53, 9.5, 8.56], [5.52, 6.07, 3.51], [9.61, 9.04, 5.01], [8.61, 8.01, 7.44], [6.52, 6.41, 8.86], [10.39, 2.34, 2.86], [4.78, 9.88, 9.21], [1.88, 7.96, 5.45], [9.32, 3.01, 7.48], [7.0, 1.95, 9.34], [5.0, 0.94, 2.77], [0.39, 5.83, 7.35], [2.65, 3.77, 8.03], [5.75, 4.21, 7.17], [2.79, 2.85, 3.54], [4.94, 3.72, 2.22]], "P": [[3.63, 2.89, 5.89], [0.97, 4.54, 3.03], [4.87, 2.41, 8.32], [2.53, 8.09, 2.98], [7.6, 4.25, 8.75], [3.81, 6.53, 5.14]]}}, "density": {"method": "The volume that VASP's r²SCAN gave after the learned potential's quench.", "known_error": "Against 31 measured amorphous metals it was 3% high on average, and its root-mean-square error in a change was 9%.", "g_per_cm3": 8.17}, "resistivity": {"method": "Calculated by the Kubo–Greenwood formula, in r²SCAN without spin, by our plane-wave PAW DFT code, at 500 eV on a shifted 3×3×3 mesh. The formula's delta function is broadened to a half-width of 0.1 eV at 1/e of its height. The conductivity is averaged over the axes. The structure is VASP's relaxed one, with no thermal motion, so the temperature enters only by the Fermi function. Spin–orbit coupling, localisation beyond the cell, and a real sample's impurities, voids and surfaces are left out.", "known_error": "It narrowly missed our bar on 93 measured amorphous metals with under 40% of Mn, Fe and Co. It was about 10% low on average, and the root-mean-square error of the logarithm was 26% (32% among films), against 53% for one constant. By a split made afterwards, the 71 that are based on transition metals give 21% against 28%, with 83% of clearly different pairs in the right order, where our bar is 85%. All ten that measure over 300 µΩ cm came out at 0.4 to 0.7 of that. Only one of the 93 held nitrogen, and none was a boride or phosphide of an early transition metal.", "cautions": ["Some of these results are doubtful; see the notes after them."], "at_300_k_microohm_cm": 174.0, "at_other_broadenings_microohm_cm": {"0.05 eV": 192.0, "0.2 eV": 153.0, "0.4 eV": 142.0}, "notes_on_the_results": {"cautions": ["In this cell, the program found no broadening at which the conductivity is level at 300 K.", "Among the checked alloys that were calculated at 100 to 200 µΩ cm, one constant did as well as this method (22%), so a small difference from another such alloy may not be real."]}}, "density_of_states": {"method": "Our sums over the same levels, in r²SCAN without spin, by our plane-wave PAW DFT code, each broadened by exp(−x²/s²) with s = 0.15 eV, and counting both spins.", "known_error": "It wasn't checked against measurements. A measured Sommerfeld coefficient is larger than the bare one, by the electrons' coupling to vibrations and spins.", "at_the_fermi_level_per_ev_and_atom": 0.45}, "run_times": ["r²SCAN ground state and Kubo–Greenwood sums in our DFT code (100 atoms): 128 s on 16 vCPUs (AMD EPYC)."]}